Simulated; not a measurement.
{"formula": "Sc4RhPt2", "space_group": "R-3m", "property": "plasma frequency and Fermi velocity", "method": {"name": "r²SCAN", "program": "The DFT code and BoltzTraP2 26.3.1", "known_error": "In our tests on 28 metals, its plasma frequencies missed the measured ones by 13% in the median and were mostly too high, most of all in the magnets Fe and FeSn, at 1.7 and 2.6 times the measured."}, "notes": ["BoltzTraP2 interpolated the bands from 169 irreducible k-points. The sums over the Fermi surface are at 300 K, without spin–orbit coupling. The plasma frequency is Drude's, unscreened. All electrons are taken to have one mean free path λ, which isn't calculated. Correlations that make electrons heavier are left out."], "values": {"plasma_frequency_eV": 3.79, "rms_fermi_velocity_1e5_m_per_s": 5.36, "resistivity_times_mean_free_path_1e-16_ohm_m2": 18.8, "lowest_plasma_frequency_eV": 3.64, "highest_plasma_frequency_eV": 3.86, "resistivity_times_mean_free_path_along_best_axis_1e-16_ohm_m2": 17.9, "resistivity_times_mean_free_path_along_worst_axis_1e-16_ohm_m2": 21.1}, "structure": {"cell": {"a": 4.563, "c": 22.341}, "sites": [["Sc", "6c", 0, 0, 0.1261], ["Sc", "6c", 0, 0, 0.3766], ["Rh", "3a", 0, 0, 0], ["Pt", "6c", 0, 0, 0.2508]], "relaxed_in": "r²SCAN", "starting_structure": "a calculated one from the Alexandria database"}, "ground_state": {"method": "r²SCAN", "program": "dft", "energy_above_hull_meV_per_atom": 0, "magnetic_order": "none"}, "notes_on_the_results": {"notes": ["The plasma frequency is 3.86 eV in the ab plane and 3.64 along c, with a root mean square of 3.79. On their own k-mesh, these sums have 0.37 states per eV and atom at the Fermi level.", "The resistivity times λ is 17.9 × 10⁻¹⁶ Ω m² in the ab plane and 21.1 along c, with a harmonic mean of 18.8."]}, "run_times": {"this_property": ["r²SCAN single point with band energies, 2 runs (7 atoms, 392 k-points): 13 s (bands at 58 k-points) and 19 s (bands at 169 k-points) on 4 vCPUs (AMD EPYC).", "r²SCAN single point with band energies (7 atoms, 392 k-points, bands at 320 k-points): 11 s on 16 vCPUs (AMD EPYC).", "BoltzTraP2, band interpolation and Boltzmann transport, 2 runs (7 atoms): 5 s (3 bands, 58 irreducible k-points) and 7 s (4 bands, 169 irreducible k-points) on 4 vCPUs (AMD EPYC).", "Together these used 5.9 vCPU-minutes."]}}